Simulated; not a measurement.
{"formula": "Li6NiF8", "space_group": "Fm-3m", "property": "refractive index and optical absorption", "method": {"name": "r²SCAN+U by independent particles, moved to HSE06's gap, without excitons, local fields, phonons or spin–orbit coupling", "program": "dft", "known_error": "We have no test on magnets, and in our tests on 54 other crystals with direct gaps over 1.2 eV, it missed the refractive index measured below the gap by 3% on average."}, "notes": ["In a magnet one shift for all transitions is crude, and those within an ion's own shell, which colour many such crystals, are missing.", "The onsets share the error of HSE06's gap. In our tests on 44 magnetic insulators of 3d metals, HSE06 missed the measured gap, mostly an edge of absorption, by 0.7 eV on average, and was usually too wide.", "The remaining notes are on the crystal's structure and ground state.", "In our tests on five chlorides and bromides, the gap in r²SCAN with a U was up to 1.5 eV too narrow. We have tested no fluoride, whose gap may be several eV too narrow.", "r²SCAN+U can choose the wrong magnetic order, or give one to a crystal that really has none."], "structure": {"cell": {"a": 8.132}, "sites": [["Li", "24d", 0, 0.25, 0.25], ["Ni", "4a", 0, 0, 0], ["F", "8c", 0.25, 0.25, 0.25], ["F", "24e", 0.2423, 0, 0]], "relaxed_in": "r²SCAN+U (U = 2.4 eV on Ni)", "starting_structure": "a calculated one from the Alexandria database"}, "values": {"refractive_index_at_long_wavelengths": 1.42, "electronic_permittivity": 2.01, "refractive_index_at_589_nm": 1.43, "abbe_number": 100, "onset_of_direct_absorption_at_1_per_μm_eV": 6.87, "onset_above_band_gap_eV": 0.16, "onset_of_direct_absorption_at_10_per_μm_eV": 8.63, "direct_absorption_at_589_nm_per_μm": 0, "efficiency_of_an_ideal_solar_cell_0.5_μm_thick_by_direct_absorption_percent": 0.0}, "ground_state": {"method": "r²SCAN+U", "program": "dft", "energy_above_hull_meV_per_atom": 30, "magnetic_order": "antiferromagnetic"}, "notes_on_the_results": {"notes": ["Every transition is moved up by 1.30 eV, which makes the least direct gap 6.71 eV, as in HSE06. That is also its band gap.", "The transition across r²SCAN+U's least direct gap is forbidden or nearly so: its Kane energy 2|p|²/m is under 0.01 eV. No transition at that point up to 3.0 eV higher has a mean Kane energy of 1 eV.", "Some polarisation reaches 1 per μm at 6.78 eV, and at 6.87 eV all of them do, a spread of 0.09 eV.", "Up to 14 eV, the mean ε₂, smoothed by 0.1 eV, has peaks of 0.89 at 9.4 eV and 1.2 at 12.1 eV."]}, "run_times": {"this_property": ["HSE06 single point (30 atoms, 32 k-points, spin-polarised): 19 s on 16 vCPUs (AMD EPYC).", "r²SCAN+U single point with independent-particle optics (30 atoms, 216 k-points, 171 bands, k·p interpolation between the k-points, spin-polarised): 38 s on 16 vCPUs (AMD EPYC).", "r²SCAN+U single point with independent-particle optics (30 atoms, 216 k-points, 1 k-point for the optics, 58 empty bands, spin-polarised): 28 s on 16 vCPUs (AMD EPYC).", "Together these used 23 vCPU-minutes."]}}